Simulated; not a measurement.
{"material": "amorphous SiO₂/largely crystalline HfO₂ with an oxide layer of 75% Y and 25% B", "family": "dipole layers between amorphous silica and largely crystalline hafnia", "design": {"dopant": "Y", "codopant": "B", "share": 25}, "added_cations_1e14_per_cm2": {"B": 1.81, "Y": 5.44}, "method": "Learned potentials made this structure. NEP89 quenched the two films, and PET-MAD relaxed them, and then, with every mass set to 25 u, melted the middle of the stack at 5000 K, held it at 3200 K for 4.5 ps, cooled it to 1400 K in 9 ps and then to 100 K, and relaxed it. r²SCAN at 500 eV (PAW, Γ point, dipole correction) then relaxed it for up to 12 steps, towards 0.12 eV/Å. Atoms tagged 0 stayed where the potentials put them, and those tagged 2 moved as one body. The undoped stacks' and crystalline oxides' values were calculated beforehand in the DFT code, with the same PAW files. A threshold shift is the vacuum step of a blank, which is the same stack with a layer of HfO₂, less this stack's.", "check_against_measurements": "This method missed its check: for six elements, differences between mean shifts were 0.32 V off, where 0.25 was allowed and predicting no change gives 0.44. That supports a large change's direction, and not its size. The other quantities are unchecked. No measured shift was compared for B. Measured with Y alone, in other stacks: −0.14 V for 0.1 nm of its oxide, and −0.22 V for 0.7 nm (Zheng et al., IEEE Transactions on Electron Devices, 2022).", "limits": "There is no silicon channel, gate metal or fixed charge, and the layer was put at the interface by hand. The potentials have no explicit long-range electrostatics. PET-MAD's energies favour large dipoles more than r²SCAN's do, so it probably exaggerates differences between layers. The slab's free faces can set its gap. The melt's height is fixed by an assumed volume for each oxide, which the added thickness mostly repeats.", "note": "This is one small glass. Its step scatters from glass to glass by 0.6 to 1.2 V, depending on the layer, so only the mean of many is a prediction. A state's shares are as the DFT code divides it among the atoms, and another division would give other shares.", "zero_of_the_shifts": "The blank only adds HfO₂ to HfO₂, which should shift nothing, yet its vacuum step lies 0.26 ± 0.05 V from that of the stack with no layer, for an unknown cause. So the zero of these shifts is unsure by about that much, and those from the blank were mostly more negative than the measured ones.", "threshold_shift_of_all_cells_V": {"mean": -0.289, "standard_error": 0.069, "cells": 127, "mean_from_the_stack_with_no_layer": -0.021}, "r2SCAN": {"vacuum_step_hafnia_less_silica_eV": -0.921, "slab_gap_eV": 4.261, "highest_filled_state_shares": {"Si": 0.0, "O": 0.94, "Hf": 0.03, "Y": 0.02, "B": 0.01}, "lowest_empty_state_shares": {"Si": 0.0, "O": 0.4, "Hf": 0.58, "Y": 0.02, "B": 0.0}, "threshold_shift_V": -0.552, "largest_force_left_eV_per_angstrom": 0.215, "dopants": {"B": {"effective_coordination_number": 2.96, "oxygen_bond_angstrom": 1.371, "share_of_its_oxygens_on_Si": 0.17, "share_of_its_oxygens_on_Hf": 0.5}, "Y": {"effective_coordination_number": 4.82, "oxygen_bond_angstrom": 2.257, "share_of_its_oxygens_on_Si": 0.32, "share_of_its_oxygens_on_Hf": 0.68}}, "Si_O_Si_bridges": 42, "oxygens_on_one_Si": 12, "O_O_bonds": 0}, "structure_from_the_learned_potentials": {"cell_angstrom": [10.5, 10.5, 29.0], "elements": "Si Si O O O O O Si O O Si O O O Si O O O Si O O Si Si O O O O Si O O O O Si O Si O Si O Si O O O O O Si O Si Si Si O O Si Si O O O O O O Si O O O O O Si O Si Si O Si O O O O Hf O Hf Hf Hf O O O O O O Hf Hf Hf O O O Hf Hf Hf O O O O O Hf O O O O Hf Hf O O Hf O Hf O O O Hf Hf O O O Hf Hf O O Hf O Hf Hf O Hf O Hf O O O O O O O O O O O O O Y Y O Y O O O Y O O O O O Y B O O Y B", "tags": "00011101010000001100100100011011000111101101111110000000010110110001011022212212211211211212211211212222111122221212121212111122212211111111222211111111111111111111", "positions_angstrom": [[7.484, 8.54, 6.228], [7.099, 0.85, 6.217], [1.597, 6.34, 5.886], [6.542, 8.804, 11.951], [7.815, 5.502, 12.015], [8.35, 0.122, 11.779], [4.735, 9.194, 8.895], [1.797, 9.205, 11.677], [6.748, 2.186, 5.35], [0.551, 10.2, 11.482], [2.865, 2.581, 6.353], [6.34, 3.605, 7.461], [8.898, 7.745, 6.275], [1.711, 3.65, 5.916], [1.023, 4.974, 6.527], [5.766, 0.5, 7.116], [2.355, 4.55, 13.365], [7.357, 6.41, 14.359], [5.43, 6.338, 5.992], [4.28, 2.982, 5.713], [5.772, 0.817, 12.085], [6.027, 9.98, 8.367], [9.657, 0.68, 8.047], [10.01, 2.076, 11.314], [5.428, 6.012, 7.607], [2.886, 7.628, 7.843], [1.308, 4.886, 8.129], [3.711, 3.894, 14.117], [1.377, 6.318, 10.402], [9.919, 5.189, 6.336], [6.673, 0.047, 9.75], [9.615, 8.695, 13.69], [6.574, 5.019, 8.244], [10.076, 2.051, 8.841], [5.82, 3.424, 5.92], [1.706, 2.82, 10.216], [6.796, 10.299, 11.353], [4.733, 5.071, 14.592], [0.223, 7.542, 13.639], [6.456, 7.503, 5.562], [4.226, 2.054, 10.366], [10.095, 4.497, 9.954], [7.07, 8.876, 7.776], [9.98, 6.078, 13.377], [6.455, 4.898, 11.372], [6.548, 4.964, 9.798], [8.424, 5.484, 13.54], [5.065, 2.247, 11.76], [9.714, 0.424, 10.966], [3.097, 2.569, 7.953], [2.08, 8.963, 5.757], [1.762, 10.338, 6.587], [2.645, 7.499, 6.238], [8.332, 1.097, 7.237], [2.472, 10.2, 8.031], [7.482, 9.965, 5.416], [10.321, 6.966, 8.286], [2.574, 8.809, 10.297], [4.007, 6.961, 5.549], [0.503, 5.751, 9.246], [4.171, 2.797, 12.978], [2.395, 1.121, 5.832], [9.498, 10.325, 9.437], [3.62, 4.535, 10.032], [0.201, 0.15, 6.916], [9.241, 6.435, 7.165], [7.943, 5.784, 7.856], [0.118, 2.958, 10.017], [3.154, 8.936, 8.765], [2.799, 9.893, 12.75], [3.196, 3.067, 9.547], [5.884, 4.93, 5.264], [5.593, 4.075, 21.72], [5.595, 7.576, 21.713], [8.121, 0.582, 21.914], [8.524, 5.22, 18.902], [8.118, 7.58, 21.911], [4.337, 0.575, 23.297], [6.029, 0.555, 19.397], [9.586, 4.078, 23.309], [2.867, 7.572, 21.904], [4.003, 7.926, 13.317], [1.263, 5.436, 17.437], [0.346, 0.588, 21.715], [6.269, 3.342, 11.698], [3.387, 3.008, 15.416], [4.338, 4.074, 23.302], [8.221, 9.586, 14.828], [2.102, 6.961, 16.589], [5.626, 2.328, 23.677], [1.517, 2.068, 19.992], [0.342, 4.076, 21.726], [9.587, 7.579, 23.298], [5.929, 7.447, 13.225], [1.344, 4.185, 19.029], [3.187, 2.321, 23.731], [1.848, 9.31, 20.172], [1.454, 2.833, 17.365], [0.378, 9.33, 23.66], [8.896, 9.11, 16.531], [1.755, 9.326, 22.192], [0.344, 7.574, 21.715], [2.871, 0.579, 21.906], [3.188, 9.324, 23.718], [6.97, 5.587, 20.071], [2.848, 0.412, 19.487], [5.273, 3.872, 19.449], [0.386, 2.456, 15.277], [8.437, 5.834, 23.73], [9.59, 0.58, 23.3], [5.597, 0.586, 21.717], [1.751, 2.326, 22.205], [5.524, 3.3, 17.434], [5.626, 9.327, 23.664], [6.838, 2.444, 20.004], [7.003, 5.828, 22.202], [5.039, 9.27, 16.418], [8.118, 4.079, 21.923], [6.317, 8.805, 14.861], [3.188, 5.828, 23.728], [0.575, 7.837, 19.542], [7.005, 9.33, 22.201], [4.45, 9.637, 19.287], [1.484, 5.975, 20.055], [8.278, 8.975, 18.38], [9.801, 1.861, 17.332], [4.335, 7.573, 23.292], [1.75, 5.823, 22.205], [8.439, 9.329, 23.729], [3.544, 2.413, 17.264], [0.377, 5.83, 23.676], [7.002, 2.33, 22.207], [1.465, 8.225, 17.836], [6.928, 9.247, 20.057], [6.443, 8.119, 17.633], [7.896, 0.567, 18.476], [4.981, 5.688, 18.578], [7.716, 4.7, 17.236], [9.88, 9.571, 19.434], [9.242, 7.092, 18.823], [8.439, 2.328, 23.736], [5.626, 5.827, 23.669], [0.378, 2.325, 23.679], [2.867, 4.075, 21.92], [4.384, 1.812, 19.472], [9.797, 1.333, 19.593], [7.585, 2.076, 16.781], [3.788, 9.716, 14.911], [5.759, 5.593, 16.54], [3.31, 3.842, 18.771], [9.812, 3.772, 19.242], [1.275, 7.83, 12.4], [0.247, 3.51, 13.571], [8.728, 4.014, 14.063], [5.314, 5.947, 11.917], [7.886, 0.949, 15.038], [1.146, 7.366, 14.931], [4.087, 7.421, 16.598], [3.009, 5.886, 11.613], [0.374, 2.361, 16.637], [2.821, 0.578, 17.563], [5.646, 0.532, 17.243], [5.302, 7.618, 19.498], [3.526, 9.199, 13.701]]}, "structure_after_r2SCAN": {"cell_angstrom": [10.5, 10.5, 29.0], "elements": "Si Si O O O O O Si O O Si O O O Si O O O Si O O Si Si O O O O Si O O O O Si O Si O Si O Si O O O O O Si O Si Si Si O O Si Si O O O O O O Si O O O O O Si O Si Si O Si O O O O Hf O Hf Hf Hf O O O O O O Hf Hf Hf O O O Hf Hf Hf O O O O O Hf O O O O Hf Hf O O Hf O Hf O O O Hf Hf O O O Hf Hf O O Hf O Hf Hf O Hf O Hf O O O O O O O O O O O O O Y Y O Y O O O Y O O O O O Y B O O Y B", "tags": "00011101010000001100100100011011000111101101111110000000010110110001011022212212211211211212211211212222111122221212121212111122212211111111222211111111111111111111", "positions_angstrom": [[7.484, 8.54, 6.228], [7.099, 0.85, 6.217], [1.597, 6.34, 5.886], [6.589, 8.678, 11.859], [7.861, 5.11, 11.971], [8.322, 0.091, 11.757], [4.735, 9.194, 8.895], [1.722, 9.141, 11.618], [6.748, 2.186, 5.35], [0.543, 10.236, 11.469], [2.865, 2.581, 6.353], [6.34, 3.605, 7.461], [8.898, 7.745, 6.275], [1.711, 3.65, 5.916], [1.023, 4.974, 6.527], [5.766, 0.5, 7.116], [2.151, 4.166, 13.382], [7.196, 6.081, 14.256], [5.43, 6.338, 5.992], [4.28, 2.982, 5.713], [5.682, 0.643, 12.056], [6.027, 9.98, 8.367], [9.657, 0.68, 8.047], [9.962, 2.059, 11.29], [5.428, 6.012, 7.607], [2.886, 7.628, 7.843], [1.308, 4.886, 8.129], [3.548, 3.555, 14.072], [1.5, 6.219, 10.376], [9.919, 5.189, 6.336], [6.686, 0.043, 9.734], [9.562, 8.638, 13.585], [6.574, 5.019, 8.244], [10.076, 2.051, 8.841], [5.82, 3.424, 5.92], [1.681, 2.802, 10.223], [6.785, 10.205, 11.323], [4.324, 4.824, 14.735], [0.131, 7.449, 13.518], [6.456, 7.503, 5.562], [4.141, 1.842, 10.279], [10.091, 4.506, 9.937], [7.07, 8.876, 7.776], [9.821, 6.059, 13.267], [6.449, 4.677, 11.335], [6.515, 5.021, 9.792], [8.412, 5.262, 13.499], [5.042, 2.075, 11.621], [9.684, 0.397, 10.944], [3.097, 2.569, 7.953], [2.08, 8.963, 5.757], [1.762, 10.338, 6.587], [2.645, 7.499, 6.238], [8.332, 1.097, 7.237], [2.472, 10.2, 8.031], [7.482, 9.965, 5.416], [10.321, 6.966, 8.286], [2.507, 8.811, 10.24], [4.007, 6.961, 5.549], [0.526, 5.751, 9.253], [4.197, 2.824, 12.758], [2.395, 1.121, 5.832], [9.488, 10.304, 9.414], [3.695, 4.391, 10.066], [0.201, 0.15, 6.916], [9.241, 6.435, 7.165], [7.943, 5.784, 7.856], [0.098, 2.968, 10.013], [3.154, 8.936, 8.765], [2.761, 9.746, 12.696], [3.182, 2.973, 9.546], [5.884, 4.93, 5.264], [5.631, 3.485, 21.415], [5.633, 6.986, 21.408], [8.159, -0.008, 21.609], [8.593, 4.671, 18.664], [8.156, 6.99, 21.606], [4.374, -0.015, 22.992], [6.106, 0.028, 19.159], [9.624, 3.488, 23.004], [2.904, 6.982, 21.599], [3.935, 7.706, 13.113], [1.402, 4.753, 16.956], [0.384, -0.002, 21.411], [6.302, 3.076, 11.414], [3.447, 2.37, 15.138], [4.376, 3.483, 22.998], [8.094, 9.412, 14.673], [2.194, 6.365, 16.185], [5.664, 1.737, 23.372], [1.583, 1.432, 19.674], [0.38, 3.485, 21.421], [9.625, 6.988, 22.993], [5.897, 7.355, 13.155], [1.415, 3.601, 18.593], [3.225, 1.731, 23.427], [1.95, 8.711, 19.852], [1.602, 2.067, 17.091], [0.416, 8.74, 23.355], [8.834, 8.77, 16.288], [1.793, 8.736, 21.888], [0.382, 6.984, 21.41], [2.908, -0.012, 21.602], [3.226, 8.733, 23.413], [6.986, 5.014, 19.777], [2.886, -0.15, 19.178], [5.303, 3.369, 19.172], [0.459, 1.729, 15.024], [8.475, 5.243, 23.426], [9.628, -0.011, 22.996], [5.635, -0.005, 21.413], [1.789, 1.735, 21.901], [5.591, 2.825, 17.207], [5.664, 8.736, 23.36], [6.88, 1.913, 19.702], [7.041, 5.238, 21.897], [4.742, 8.991, 16.465], [8.156, 3.489, 21.618], [6.213, 8.576, 14.75], [3.226, 5.238, 23.424], [0.631, 7.246, 19.228], [7.043, 8.74, 21.896], [4.537, 9.072, 18.808], [1.493, 5.356, 19.702], [8.295, 8.406, 18.109], [9.901, 1.21, 17.099], [4.373, 6.983, 22.987], [1.788, 5.233, 21.9], [8.477, 8.739, 23.424], [3.746, 1.811, 16.971], [0.415, 5.24, 23.372], [7.04, 1.739, 21.903], [1.515, 7.514, 17.521], [6.955, 8.682, 19.784], [6.495, 7.512, 17.4], [7.954, 0.007, 18.279], [4.949, 5.183, 18.329], [7.746, 4.234, 17.02], [9.949, 8.97, 19.142], [9.292, 6.53, 18.507], [8.477, 1.738, 23.431], [5.664, 5.237, 23.364], [0.416, 1.735, 23.375], [2.905, 3.484, 21.615], [4.409, 1.224, 19.222], [9.867, 0.708, 19.317], [7.652, 1.73, 16.691], [3.697, 9.385, 14.823], [5.831, 5.363, 16.34], [3.376, 3.246, 18.47], [9.882, 3.198, 18.875], [1.12, 7.782, 12.253], [0.169, 3.019, 13.509], [8.834, 3.857, 14.12], [5.331, 5.659, 12.026], [7.847, 0.785, 14.855], [1.162, 7.146, 14.711], [4.091, 7.048, 16.452], [3.012, 5.629, 11.693], [0.484, 1.636, 16.383], [3.091, -0.137, 17.201], [5.735, 0.212, 17.027], [5.323, 7.068, 19.231], [3.459, 8.962, 13.586]]}, "run_times": ["melt and quench of 2 cells with the learned potential PET-MAD, 64 runs (164 atoms): 1,966 to 5,581 s each on 4 vCPUs (AMD EPYC, Intel Xeon).", "r²SCAN relaxation, 127 runs (164 atoms): 121 to 955 s each on 16 vCPUs (AMD EPYC, Intel Xeon).", "HSE06 single point, 4 runs (164 atoms): 541 to 671 s each on 16 vCPUs (AMD EPYC)."]}